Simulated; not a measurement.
{"formula": "CrSbS2", "space_group": "Pc", "property": "relaxed structure and formation energy", "method": {"name": "r²SCAN+rVV10", "program": "dft"}, "notes": ["A learned potential took the relaxation's first steps, and DFT finished it. No distortion of lower symmetry was looked for, except any that an order of spins or orbitals brings, so the crystal may be unstable against one.", "The values with spin–orbit coupling rest on a further run, with no atom moved and the spins started along c. All the others leave it out.", "The hull is built from a list of measured and predicted phases of these elements, in the same method. Most of those were relaxed by a learned potential and then loosely by DFT, which in a few left the potential's cell as it was.", "In our tests the cohesive energies of 22 transition metals missed by 0.4 eV per atom on average, and a compound carries its elements' errors in proportion.", "The states at the Fermi level are averaged over about 0.1 eV.", "A label such as S1 counts that element's sites, in the structure's order.", "Our list of phases has no other structure of this formula, so none was compared.", "Without a U, r²SCAN+rVV10 can turn an insulating sulfide or selenide with moments into a metal, as r²SCAN did GaV₄S₈ in our tests, though most such metals had no gap in HSE06 either.", "r²SCAN+rVV10 can give a metal moments that are too large, or that the real one lacks, and can choose the wrong order."], "caution": "Some of these results are doubtful; see the notes after them.", "structure": {"cell": {"a": 7.951, "b": 3.349, "c": 6.096, "beta": 96.03}, "sites": [["Cr", "2a", 0, 0.2409, 0], ["Sb", "2a", 0.4933, 0.4337, 0.7449], ["S", "2a", 0.1681, 0.2677, 0.6961], ["S", "2a", 0.8335, 0.267, 0.3037]], "relaxed_in": "r²SCAN+rVV10", "before_relaxation": {"source": "a calculated one from the Alexandria database", "space_group": "P3m1", "cell": {"a": 3.463, "c": 8.028}, "sites": [["Cr", "1a", 0, 0, 0], ["Sb", "1b", "1/3", "2/3", 0.4809], ["S", "1b", "1/3", "2/3", 0.1669], ["S", "1c", "2/3", "1/3", 0.8414]]}}, "values": {"formation_energy_eV_per_atom": -0.698, "energy_above_hull_meV_per_atom": 40, "cohesive_energy_eV_per_atom": 3.87, "band_gap_eV": 0.0, "states_at_fermi_level_per_eV_per_atom": 0.16, "unenhanced_sommerfeld_coefficient_mJ_per_K2_per_mol_of_atoms": 0.38, "density_g_per_cm3": 4.89, "volume_Å3_per_atom": 20.18, "magnetic_order": "antiferromagnetic", "kind_of_order_is_decided_in_this_method": true, "net_moment_μB_per_formula_unit": 0.0, "formation_energy_with_spin_orbit_eV_per_atom": -0.696, "band_gap_with_spin_orbit_eV": 0.0, "states_at_fermi_level_with_spin_orbit_per_eV_per_atom": 0.16, "dimensions_of_bonding": 3, "is_polar": true, "nearest_neighbours_Å": {"Cr–S": 2.36, "Sb–S": 2.63}, "neighbours": {"Cr": "6 S (2 at 2.36, 1 at 2.39 and 3 at 2.40 Å) [CrS₆ octahedron, angles 85 to 95°]", "Sb": "2 S at 2.63 and 2.87 Å and 2 Sb at 3.08 Å [1 more S at 3.57 Å]", "S1": "3 Cr (1 at 2.36 and 2 at 2.40 Å) and 1 Sb at 2.63 Å", "S2": "3 Cr (1 at 2.36, 1 at 2.39 and 1 at 2.40 Å) and 1 Sb at 2.87 Å"}, "shortest_distances_of_other_pairs_Å": {"Cr–Cr": 3.35}, "lowest_mixture_of_other_formulas": [{"formula": "Cr2S3", "space_group": "R-3", "share_of_atoms": 0.417, "formation_energy_eV_per_atom": -1.059, "structure_is_from": "the Materials Project"}, {"formula": "CrSbS3", "space_group": "Pnma", "share_of_atoms": 0.417, "formation_energy_eV_per_atom": -0.712, "structure_is_from": "the Materials Project"}, {"formula": "Sb", "share_of_atoms": 0.167}], "energy_above_that_mixture_meV_per_atom": 40}, "notes_on_the_results": {"notes": ["The crystal's relaxation began in space group P3m1 with 4 atoms in the primitive cell, and didn't keep that symmetry.", "Through its 6 S, Cr shares edges with 6 Cr. That count leaves out Sb.", "The formation energy is relative to antiferromagnetic bcc Cr, rhombohedral Sb and orthorhombic S₈.", "The pattern of the opposed spins is in doubt, since the order that was lowest in rougher runs seems to lack a change of structure by which the ground state gained.", "Against the structure on which the magnetic orders were first compared, the lowest one's relaxation strains the crystal by up to 6.3% and shifts atoms by up to 2.40 Å.", "Its electrons could fill whole bands, but these overlap the next by at least 0.74 eV."], "on_the_method": {"known_error": "On compounds with a large volume per atom in our tests, it missed measured formation enthalpies by 0.06 eV per atom and volumes by 1.7% on average. Its competing phases and elements may have used any of our builds. Put on one zero, their energies agreed within 0.13 meV per atom in nine of ten, but about one magnetic run in fifty ended in another state."}}, "run_times": {"relaxation_and_ground_state": ["The learned potential PET-OMat, first guess at the structure, which DFT may not use (4 atoms): 7 s on 4 vCPUs (AMD EPYC).", "r²SCAN+rVV10 single point, 6 runs: from 8 s (4 atoms, 144 k-points, spin-polarised) to 18 s (8 atoms, 288 k-points, spin-polarised, light settings) on 4 vCPUs (Intel Xeon), summing to 74 s.", "r²SCAN+rVV10 single point, 11 runs (spin-polarised): from 4 s (8 atoms, 288 k-points, light settings) to 2.0 min (16 atoms, 1,000 k-points) on 16 vCPUs, summing to 4.8 min.", "r²SCAN+rVV10 relaxation, 21 runs (spin-polarised): from 6 s (4 atoms, 605 k-points, 7 steps) to 5.7 min (16 atoms, 1,000 k-points, 8 steps) on 16 vCPUs, summing to 28 min.", "r²SCAN+rVV10 single point with band energies (16 atoms, 1,000 k-points, bands at 229 k-points, spin-polarised): 72 s on 16 vCPUs (AMD EPYC).", "r²SCAN+rVV10 single point with density of states (16 atoms, 60 k-points, 480-point k-mesh for the density of states, spin-polarised): 26 s on 16 vCPUs (AMD EPYC).", "r²SCAN+rVV10+SOC single point with density of states (16 atoms, 60 k-points, 480-point k-mesh for the density of states): 2.5 min on 16 vCPUs (Intel Xeon).", "Together these used 10 vCPU-hours."]}}